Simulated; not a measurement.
{"formula": "GdFeO3", "space_group": "Pnma", "property": "how the gap and the moments change with volume and pressure", "method": {"name": "a calculation under pressure, starting from the crystal as relaxed in PBE+U (U = 3.5 eV on Fe)", "program": "our DFT code", "run_in": "PBE+U", "as_run": ["Our DFT code calculated the response to pressure, in PBE+U."], "in_general": "The crystal is held at 2% less and more volume, or 1% if its gap is narrow, with its shape and atoms relaxed, in the ground state's own method and magnetic order. The gap is that method's own, and not a hybrid's. No slope counts where the two sides differ widely, as when another band edge or spin state takes over. Our DFT code or VASP gives each cell's forces, stress, moments and levels. Our DFT code relaxes the atoms, and our own scripts do so for VASP, whose stress they correct for its cutoff. They also choose the cells and take differences."}, "values": {"gap's_slope_with_the_logarithm_of_the_volume_in_eV": 0.36, "gap's_slope_with_pressure_in_meV_per_GPa": -2.2, "least_direct_gap's_slope_with_the_logarithm_of_the_volume_in_eV": 0.36, "growth_of_the_moments_for_1%_more_volume_in_%": 0.06, "bulk_modulus_under_hydrostatic_pressure_in_GPa": 168}, "structure": {"cell": {"a": 5.671, "b": 7.757, "c": 5.385}, "sites": [["Gd", "4c", 0.0651, 0.25, 0.4821], ["Fe", "4a", 0, 0, 0], ["O", "4c", 0.4623, 0.25, 0.6081], ["O", "8d", 0.1979, 0.5561, 0.6963]], "relaxed_in": "PBE+U (U = 3.5 eV on Fe)", "starting_structure": "a measured one from the Crystallography Open Database"}, "notes_on_the_results": {"notes": ["Our DFT code calculated the response to pressure, in PBE+U.", "Under pressure: with 2% less and more volume (steps of 0.02 in ln V), and the shape and atoms relaxed, in the same magnetic order, the pressure changes by +3.51 and −3.21 GPa, which is a bulk modulus of 168 GPa. Each 1% of volume changes a by 0.29%, b by 0.39% and c by 0.32%.", "The PBE+U gap changes by −11 meV when squeezed and by +4 meV when stretched, so dE/d ln V is 0.36 eV and dE/dP is −2.2 meV per GPa.", "The gap stays direct, so the least direct gap has the same slope.", "The integral of the spin density's size, which is 2.25 μB per atom, changes by −0.12% when squeezed and by +0.11% when stretched, so d ln m/d ln V is 0.06."]}, "run_times": {"this_calculation": ["Our DFT code, PBE+U relaxation in a fixed cell, 8 runs (20 atoms, 180 k-points, spin-polarised): from 76 s (2 steps) to 4.2 min (5 steps) on 16 vCPUs, summing to 18 min.", "Our DFT code, PBE+U single point with band energies, 3 runs (20 atoms, 180 k-points, spin-polarised): from 71 s to 2.1 min (both of those: bands at 80 k-points) on 16 vCPUs, summing to 4.5 min.", "Together these used 6.0 vCPU-hours."]}}